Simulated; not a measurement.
{"formula": "Ca4ZnCoSi4O14", "space_group": "P-4", "property": "electric field gradients and quadrupole couplings", "method": {"name": "r²SCAN+U (U = 2.3 eV on Co)", "program": "dft", "known_error": "In our tests on 74 crystals, none a known magnet or with a U, 83 quadrupole couplings lay typically 10% from the measured ones, but small ones can be far off, and in four salts with nearly degenerate d orbitals Fe's Mössbauer splittings were mostly 1.6 to 3 times too large."}, "notes": ["The gradients are for atoms at rest. Vzz is the tensor's principal value of largest size. A coupling is the size of eQVzz/h, for the isotope's tabulated quadrupole moment Q (Stone, IAEA, INDC(NDS)-0833, 2021). A site's number counts its element's sites in the structure's order.", "The gradients are those of the magnetic state, whose order, uneven filling of the orbitals or slight distortion can give a site a gradient or an asymmetry that the structure's symmetry forbids. Where it makes a site's atoms differ, the largest is given. An NQR line leaves out the hyperfine field of that order, which would split it.", "The remaining notes are on the crystal's structure and ground state.", "In our tests on oxides, the gap in r²SCAN with a U missed measured ones by 0.5 eV on average, and was about as often too wide as too narrow.", "r²SCAN+U can choose the wrong magnetic order, or give one to a crystal that really has none."], "caution": "Some of these results are doubtful; see the notes after them.", "values": {"sites": {"Ca": {"Vzz_1e21_V_per_m2": -2.85, "asymmetry": 0.46, "isotope": "43Ca", "quadrupole_coupling_size_MHz": 2.81, "highest_NQR_line_MHz": 0.59}, "Zn": {"Vzz_1e21_V_per_m2": 1.14, "asymmetry": 0.0, "isotope": "67Zn", "quadrupole_coupling_size_MHz": 3.36, "highest_NQR_line_MHz": 1.01}, "Co": {"Vzz_1e21_V_per_m2": 1.26, "asymmetry": 0.0, "Vzz_axis": "along c", "isotope": "59Co", "quadrupole_coupling_size_MHz": 12.8, "highest_NQR_line_MHz": 2.75}, "Si": {"Vzz_1e21_V_per_m2": 3.74, "asymmetry": 0.89}, "O1": {"Vzz_1e21_V_per_m2": 5.96, "asymmetry": 0.32, "isotope": "17O", "quadrupole_coupling_size_MHz": 3.69, "highest_NQR_line_MHz": 1.09}, "O2": {"Vzz_1e21_V_per_m2": 3.5, "asymmetry": 0.69, "isotope": "17O", "quadrupole_coupling_size_MHz": 2.17, "highest_NQR_line_MHz": 0.603}, "O3": {"Vzz_1e21_V_per_m2": 3.51, "asymmetry": 0.2, "isotope": "17O", "quadrupole_coupling_size_MHz": 2.18, "highest_NQR_line_MHz": 0.648}, "O4": {"Vzz_1e21_V_per_m2": 3.39, "asymmetry": 0.57, "isotope": "17O", "quadrupole_coupling_size_MHz": 2.1, "highest_NQR_line_MHz": 0.596}}}, "structure": {"cell": {"a": 7.821, "c": 4.997}, "sites": [["Ca", "4h", 0.1682, 0.3311, 0.4977], ["Zn", "1a", 0, 0, 0], ["Co", "1c", 0.5, 0.5, 0], ["Si", "4h", 0.1403, 0.6414, 0.9321], ["O", "2g", 0, 0.5, 0.8157], ["O", "4h", 0.0807, 0.8148, 0.7785], ["O", "4h", 0.1424, 0.6419, 0.2517], ["O", "4h", 0.3137, 0.5834, 0.7768]], "relaxed_in": "r²SCAN+U (U = 2.3 eV on Co)", "starting_structure": "a calculated one from the Alexandria database"}, "ground_state": {"method": "r²SCAN+U", "program": "dft", "energy_above_hull_meV_per_atom": 11, "magnetic_order": "ferromagnetic", "kind_of_order_is_decided_in_this_method": false}, "notes_on_the_results": {"notes": ["By Löwdin's projections, Co's d orbitals hold 7.25 electrons, and dxy + dx²−y² − (dxz + dyz)/2 − dz² is +0.01, with z along the axis of Vzz. These counts move charge from anions to cations, so they compare only between sites with like neighbours, and to about 0.03 electron. A positive imbalance makes Vzz more positive, but uneven p orbitals, which aren't counted, often outweigh it.", "Where the asymmetry is near 1, Vzz's sign and axis say little.", "The remaining notes are on the crystal's structure and ground state.", "The magnetic order is undecided, since the lowest states are too close to rank with confidence.", "The electrons with a U may settle in several states, and this is the lowest that a search found in this cell."]}, "run_times": {"this_property": ["r²SCAN+U single point with electric field gradients (24 atoms, 128 k-points, spin-polarised): 37 s on 16 vCPUs (AMD EPYC).", "r²SCAN+U single point (24 atoms, 128 k-points, spin-polarised): 56 s on 16 vCPUs (AMD EPYC).", "Together these used 25 vCPU-minutes."]}}